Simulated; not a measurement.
{"formula": "LaAuTeS", "space_group": "R-3m", "property": "one free layer's structure and bands, and the energy to peel it off the crystal", "method": {"name": "r²SCAN+rVV10", "program": "dft", "known_error": "In our tests its exfoliation energies lay within the wide scatter of measurements for three crystals and 35% under the one measurement for a fourth, and of gapless layers only graphene has been compared, whose work function it put 0.3 eV too low."}, "notes": ["The layer's values leave out spin–orbit coupling.", "The layer was relaxed with about 14 Å of vacuum between its images, keeping its symmetry, and wasn't tested for distortions or unstable vibrations. Its cell is converged to about 0.3% by its stress, with any steps made between relaxations in fixed cells.", "The space group and the ground state are the bulk crystal's, as are the sizes of the errors in the later notes, though their warnings about the method hold for the layer too."], "caution": "Some of these results are doubtful; see the notes after them.", "structure": {"free_layer": {"layer_group_in_its_standard_setting": "p-3m1", "cell": {"a": 4.642, "b": 4.642, "gamma": 120.0}, "columns": ["element", "x", "y", "height_Å"], "atoms": [["La", 0.6667, 0.3333, -1.924], ["La", 0.3333, 0.6667, 1.924], ["Au", 0.3333, 0.6667, -4.002], ["Au", 0.6667, 0.3333, 4.002], ["Te", 0.0, 0.0, -4.349], ["Te", 0.0, 0.0, 4.349], ["S", 0.3333, 0.6667, -1.018], ["S", 0.6667, 0.3333, 1.018]], "relaxed_in": "r²SCAN+rVV10"}, "bulk_crystal": {"cell": {"a": 4.662, "c": 36.004}, "sites": [["La", "6c", 0, 0, 0.1138], ["Au", "6c", 0, 0, 0.28], ["Te", "6c", 0, 0, 0.3818], ["S", "6c", 0, 0, 0.1949]], "relaxed_in": "r²SCAN+rVV10", "starting_structure": "a calculated one from the Alexandria database"}}, "values": {"exfoliation_energy_meV_per_Å2": 20.5, "exfoliation_energy_meV_per_atom": 48, "exfoliation_energy_from_a_better_stacking_meV_per_Å2": 26.1, "layer_band_gap_eV": 0.0, "layer_work_function_eV": 4.98, "layer_magnetic_order": "none", "layer_thickness_between_outermost_nuclei_Å": 8.7, "layer_strain_when_freed_percent": -0.4, "layer_spacing_in_the_crystal_Å": 12.0, "shortest_contact_between_layers_Å": 3.66}, "ground_state": {"method": "r²SCAN+rVV10", "program": "dft", "energy_above_hull_meV_per_atom": 99, "magnetic_order": "none"}, "notes_on_the_results": {"notes": ["By an estimate from runs of rigid layers, the crystal would gain 5.6 meV/Å² by sliding its layers to another stacking.", "The layer's bands touch or nearly do, so in this method any gap is under 0.05 eV.", "The shortest contact between the crystal's layers is Au–Te, which may be partly a chemical bond, unlike those in the van der Waals crystals of our tests.", "The remaining notes are on the crystal's structure and ground state.", "The ground state's bands, in r²SCAN+rVV10, touch or overlap only slightly, and that functional can close a real gap."]}, "run_times": {"this_property": ["r²SCAN+rVV10 single point, 7 runs (8 atoms): from 10 s to 70 s (both of those: 864 k-points) on 16 vCPUs (AMD EPYC), summing to 2.9 min.", "r²SCAN+rVV10 single point, 2 runs (8 atoms, 144 k-points, cell with vacuum): 17 to 20 s each on 4 vCPUs (AMD EPYC).", "r²SCAN+rVV10 relaxation in a fixed cell, 3 runs (8 atoms, 144 k-points, cell with vacuum, 6 steps): 12 to 15 s each on 16 vCPUs (AMD EPYC), summing to 41 s.", "r²SCAN+rVV10 single point with band energies, 3 runs (8 atoms, 144 k-points, cell with vacuum): from 7 s (bands at 25 k-points) to 22 s (bands at 259 k-points) on 16 vCPUs (AMD EPYC), summing to 51 s.", "Together these used 73 vCPU-minutes."]}}